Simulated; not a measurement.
{"formula": "Mn5SnO12", "space_group": "C2/m", "property": "orbital make-up of the electronic states", "method": {"name": "r²SCAN+U+rVV10 (U = 1.7 eV on Mn), with Löwdin's projections of the states", "program": "our DFT code", "known_error": "In our tests on eleven compounds of Cr to Ni, VASP's U, which acts on other orbitals than our DFT code's, gave the d states 1 to 9 points more of the valence edge, in one made the lowest empty state another band's, and moved the d states' centre up by up to 0.4 eV and the anion's p down by up to 0.6 in the five where those were compared, while another choice of orbitals often changes a share by 10 to 60% of itself."}, "notes": ["Our DFT code projects the states on free atoms' orbitals, made orthogonal by Löwdin's method, and our own script averages over energy, so counts and shares are approximate.", "A shell's centre is the mean energy of the middle 80% of its filled states, over all its element's atoms, and its marks are the means around their 10% and 90% points. Its count includes its share of the bonds, so a formally empty shell has one too.", "What a shell has below the lowest energy that is counted, as in the 2s bands of N, O and F, is left out, so its count can be short.", "Energies are from the valence-band top, and states are counted down to −12 eV, or −17 for Sn 5s. A shell may have gaps between its marks, so its centre is a mean and needn't be a level. Weight in a distant band can pull a mark far out, and the centre too.", "The U lowers the filled states of the shell that it acts on and raises the empty ones, so these figures depend on its size.", "The shares of the highest filled and the lowest empty state are means over any states that are degenerate with them. Those within 0.3 eV can differ, since a flatter band nearby can outweigh that state.", "The rest of the states lies in shells that aren't named, such as most elements' outer s, or in no orbital, as between the atoms. Most metals' empty p shells aren't projected on, so their neighbours' counts and shares take in part of that weight.", "These states are calculated without spin–orbit coupling, which would split Sn 5p.", "The remaining notes are on the crystal's structure and ground state.", "In our tests on oxides, the gap in r²SCAN with a U missed measured ones by 0.5 eV on average, and was about as often too wide as too narrow.", "r²SCAN+U+rVV10 can choose the wrong magnetic order, or give one to a crystal that really has none."], "values": {"filled_shells": {"Mn 3d": {"electrons_per_atom": 4.8, "centre_eV": -3.82, "lower_mark_eV": -5.9, "upper_mark_eV": -1.4}, "Sn 5s": {"electrons_per_atom": 0.6, "centre_eV": -6.22, "lower_mark_eV": -7.5, "upper_mark_eV": -3.1}, "Sn 5p": {"electrons_per_atom": 0.8, "centre_eV": -4.18, "lower_mark_eV": -5.9, "upper_mark_eV": -1.7}, "O 2p": {"electrons_per_atom": 4.9, "centre_eV": -2.77, "lower_mark_eV": -5.3, "upper_mark_eV": -0.7}}, "shares_within_0.3_eV_of_the_valence_band_top_percent": {"O 2p": 87, "Mn 3d": 10, "the rest": 2}, "shares_within_0.3_eV_of_the_conduction_band_bottom_percent": {"Mn 3d": 52, "O 2p": 39, "Sn 5p": 1, "the rest": 8}, "shares_of_the_highest_filled_state_percent": {"O 2p": 94, "Mn 3d": 5, "the rest": 1}, "shares_of_the_lowest_empty_state_percent": {"Mn 3d": 55, "O 2p": 34, "Sn 5p": 1, "the rest": 9}, "other_spins_edge_below_the_valence_band_top_eV": 0.19, "other_spins_edge_above_the_conduction_band_bottom_eV": 0.88, "top_and_bottom_have_opposite_spins": false}, "structure": {"cell": {"a": 5.066, "b": 8.775, "c": 8.939, "beta": 100.89}, "sites": [["Mn", "2a", 0, 0, 0], ["Mn", "4g", 0, 0.3331, 0], ["Mn", "4h", 0, 0.1667, 0.5], ["Sn", "2d", 0, 0.5, 0.5], ["O", "4i", 0.1824, 0, 0.6121], ["O", "4i", 0.3687, 0, 0.1058], ["O", "8j", 0.1319, 0.1666, 0.8955], ["O", "8j", 0.2149, 0.3225, 0.6121]], "relaxed_in": "r²SCAN+U+rVV10 (U = 1.7 eV on Mn)", "starting_structure": "a calculated one from the Alexandria database"}, "ground_state": {"method": "r²SCAN+U+rVV10", "program": "our DFT code", "energy_above_hull_meV_per_atom": 140, "magnetic_order": "ferromagnetic"}, "run_times": {"this_property": ["Our DFT code, r²SCAN+U+rVV10 single point with density of states (18 atoms, 108 k-points, 1,183-point k-mesh for the density of states, spin-polarised): 82 s on 16 vCPUs (AMD EPYC)."]}}